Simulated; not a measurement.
{"formula": "TlBe2(BO3)F2", "space_group": "R32", "property": "refractive index and optical absorption", "method": {"name": "r²SCAN by independent particles, moved to HSE06's gap, without excitons, local fields, phonons or spin–orbit coupling", "program": "dft", "known_error": "In our tests on 54 crystals with direct gaps over 1.2 eV, it missed the refractive index measured below the gap by 3% on average, while Abbe numbers were about a quarter too high, and absorption near the edge was often only half the measured."}, "notes": ["If p, d or f levels of Tl form a band edge, spin–orbit coupling mixes them, which can brighten a weak or forbidden transition, though not one that parity forbids, and can shrink the spread between polarisations.", "The onsets share the error of HSE06's gap. In our tests on ten halides of Tl or Pb, HSE06 without spin–orbit coupling missed the measured gap by 0.3 eV on average, either way.", "In our tests on five halides of Tl or Pb, HSE06's gap with the coupling was 0.4 to 1.0 eV narrower than the measured one.", "Coordinates of k are in the reciprocal axes of the conventional cell.", "The remaining notes are on the crystal's structure and ground state.", "The gap in r²SCAN is typically 20 to 30% too narrow, by our tests.", "With spin–orbit coupling a gap in r²SCAN is usually too narrow, so it needn't be nearer the real one than the gap without."], "caution": "Some of these results are doubtful; see the notes after them.", "structure": {"cell": {"a": 4.439, "c": 19.669}, "sites": [["Tl", "3a", 0, 0, 0], ["Be", "6c", 0, 0, 0.195], ["B", "3b", 0, 0, 0.5], ["O", "9e", 0.3088, 0, 0.5], ["F", "6c", 0, 0, 0.273]], "relaxed_in": "r²SCAN", "starting_structure": "a measured one from the Crystallography Open Database"}, "values": {"refractive_index_at_long_wavelengths": 1.65, "electronic_permittivity": 2.71, "refractive_index_at_589_nm": 1.67, "refractive_index_at_589_nm_by_polarisation": {"across c": 1.68, "along c": 1.65}, "birefringence_at_long_wavelengths": 0.028, "birefringence_at_589_nm": 0.028, "abbe_number": 47, "onset_of_direct_absorption_at_1_per_μm_eV": 6.48, "onset_above_band_gap_eV": 0.9, "onset_of_direct_absorption_at_10_per_μm_eV": 6.72, "direct_absorption_at_589_nm_per_μm": 0, "efficiency_of_an_ideal_solar_cell_0.5_μm_thick_by_direct_absorption_percent": 0.0}, "ground_state": {"method": "r²SCAN", "program": "dft", "energy_above_hull_meV_per_atom": 0, "magnetic_order": "none"}, "notes_on_the_results": {"notes": ["Every transition is moved up by 1.00 eV, which makes the least direct gap 6.48 eV, as in HSE06. The band gap in HSE06 is 5.58 eV, and without phonons nothing is absorbed between the two.", "The transition across r²SCAN's least direct gap, at a point near k = (0, 0.06, 1.49), is weak: its Kane energy 2|p|²/m is 0.88 eV, as a mean over polarisations (0.13 across c and 2.4 along c). The first transition at that point whose mean Kane energy is 1 eV or more lies 0.31 eV higher.", "Some polarisation reaches 1 per μm at 6.48 eV, and at 6.68 eV all of them do, a spread of 0.21 eV. By axis, it is first reached at 6.68 eV across c and 6.48 eV along c.", "Up to 13 eV, the mean ε₂, smoothed, has peaks of 3.7 at 7.1 eV, 3.6 at 7.8 eV, 3.0 at 9.6 eV and 2.9 at 10.6 eV.", "Spin–orbit coupling, which is left out, narrows the least direct gap by 0.30 eV, and may move the onsets by as much."]}, "run_times": {"this_property": ["HSE06 single point with band energies (9 atoms, 49 k-points, bands at 6 k-points): 11 s on 16 vCPUs (AMD EPYC).", "r²SCAN single point with independent-particle optics, 2 runs (9 atoms, 196 k-points): 5 s (1 k-point for the optics, 17 empty bands) and 2.0 min (26 empty bands) on 4 vCPUs (AMD EPYC).", "Together these used 11 vCPU-minutes."]}}